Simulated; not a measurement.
{"formula": "CaMg8Ni4", "space_group": "I4/mmm", "property": "electric field gradients and quadrupole couplings", "method": {"name": "r²SCAN", "program": "our DFT code", "known_error": "In our tests on 74 crystals, 83 quadrupole couplings of various elements lay typically 10% from the measured ones, and within 25% four times in five, though small ones can be far off."}, "notes": ["The gradients are for atoms at rest. Vzz is the tensor's principal value of largest size. A coupling is the size of eQVzz/h, for the isotope's tabulated quadrupole moment Q (Stone, IAEA, INDC(NDS)-0833, 2021). A site's number counts its element's sites in the structure's order.", "The gradient at Ni is less sure than the known error says. In our repeats of gradients over 0.3 × 10²¹ V/m² that passed our other checks, our DFT code's and VASP's sizes differed by over a quarter at 17 of 48 sites of Ni and 12 of 44 of Ir, against 4% of all others."], "caution": "Some of these results are doubtful; see the notes after them.", "values": {"sites": {"Ca": {"Vzz_1e21_V_per_m2": 0.99, "asymmetry": 0.0, "isotope": "43Ca", "quadrupole_coupling_size_MHz": 0.973, "highest_NQR_line_MHz": 0.208}, "Mg1": {"Vzz_1e21_V_per_m2": -1.73, "asymmetry": 0.93, "Vzz_axis": "at right angles to c", "isotope": "25Mg", "quadrupole_coupling_size_MHz": 8.31, "highest_NQR_line_MHz": 2.22}, "Mg2": {"Vzz_1e21_V_per_m2": -2.03, "asymmetry": 0.59, "Vzz_axis": "at right angles to c", "isotope": "25Mg", "quadrupole_coupling_size_MHz": 9.75, "highest_NQR_line_MHz": 2.76}, "Ni": {"Vzz_1e21_V_per_m2": -3.69, "asymmetry": 0.08, "isotope": "61Ni", "quadrupole_coupling_size_MHz": 14.4, "highest_NQR_line_MHz": 7.23}}}, "structure": {"cell": {"a": 9.221, "c": 5.389}, "sites": [["Ca", "2a", 0, 0, 0], ["Mg", "8i", 0.3347, 0, 0], ["Mg", "8j", 0.2766, 0.5, 0], ["Ni", "8f", 0.25, 0.25, 0.25]], "relaxed_in": "r²SCAN", "starting_structure": "a calculated one from the Alexandria database"}, "ground_state": {"method": "r²SCAN", "program": "our DFT code", "energy_above_hull_meV_per_atom": 57, "magnetic_order": "none"}, "notes_on_the_results": {"notes": ["At Ca and Ni, a coarser mesh of k-points may change the gradient by up to a quarter, or by 0.04 × 10²¹ V/m² where it is small.", "Where the asymmetry is near 1, Vzz's sign and axis say little."]}, "run_times": {"this_property": ["Our DFT code, r²SCAN single point with electric field gradients (13 atoms, 864 k-points): 7 s on 16 vCPUs (AMD EPYC).", "Our DFT code, r²SCAN single point with electric field gradients (13 atoms, 384 k-points): 11 s on 4 vCPUs (AMD EPYC).", "Together these used 2.6 vCPU-minutes."]}}